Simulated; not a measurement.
{"formula": "C11H8N2", "space_group": "Cc", "property": "electric field gradients and quadrupole couplings", "method": {"name": "r²SCAN+rVV10", "program": "dft", "known_error": "In our tests on 74 crystals, 83 quadrupole couplings of various elements lay typically 10% from the measured ones, and within 25% four times in five, though small ones can be far off."}, "notes": ["The gradients are for atoms at rest. Vzz is the tensor's principal value of largest size. A coupling is the size of eQVzz/h, for the isotope's tabulated quadrupole moment Q (Stone, IAEA, INDC(NDS)-0833, 2021). A site's number counts its element's sites in the structure's order.", "Our tests had no ²H, and no ¹⁴N in a molecule. Where water or a CH₃, NH₃ or NH₄ group turns, a measured coupling is an average, and can be far smaller.", "The remaining notes are on the crystal's structure and ground state.", "In a crystal of molecules, the gap in r²SCAN+rVV10 was typically 35 to 45% narrower than by G₀W₀ in our tests."], "structure": {"cell": {"a": 18.427, "b": 3.786, "c": 11.984, "beta": 111.15}, "sites": [["C", "4a", 0, 0.0675, 0], ["C", "4a", 0.0351, 0.075, 0.127], ["C", "4a", 0.107, 0.3128, 0.9797], ["C", "4a", 0.1096, 0.2113, 0.1802], ["C", "4a", 0.1457, 0.3305, 0.1036], ["C", "4a", 0.2929, 0.0809, 0.9814], ["C", "4a", 0.2982, 0.1676, 0.8708], ["C", "4a", 0.3524, 0.1586, 0.0887], ["C", "4a", 0.3641, 0.3314, 0.8655], ["C", "4a", 0.4185, 0.3245, 0.0833], ["C", "4a", 0.4249, 0.409, 0.972], ["H", "4a", 0.1357, 0.4048, 0.9203], ["H", "4a", 0.1386, 0.2209, 0.2766], ["H", "4a", 0.2042, 0.4368, 0.1389], ["H", "4a", 0.2416, 0.054, 0.4836], ["H", "4a", 0.2506, 0.1014, 0.7889], ["H", "4a", 0.3479, 0.0889, 0.1736], ["H", "4a", 0.3687, 0.398, 0.7804], ["H", "4a", 0.4984, 0.3832, 0.266], ["N", "4a", 0.0352, 0.1845, 0.9273], ["N", "4a", 0.485, 0.4302, 0.1753]], "relaxed_in": "r²SCAN+rVV10", "starting_structure": "a measured one from the Crystallography Open Database"}, "values": {"sites": {"C1": {"Vzz_1e21_V_per_m2": 1.69, "asymmetry": 0.77}, "C2": {"Vzz_1e21_V_per_m2": -2.61, "asymmetry": 0.43}, "C3": {"Vzz_1e21_V_per_m2": 2.13, "asymmetry": 0.75}, "C4": {"Vzz_1e21_V_per_m2": 2.54, "asymmetry": 0.21}, "C5": {"Vzz_1e21_V_per_m2": 2.5, "asymmetry": 0.11}, "C6": {"Vzz_1e21_V_per_m2": 2.8, "asymmetry": 0.13}, "C7": {"Vzz_1e21_V_per_m2": 2.23, "asymmetry": 0.18}, "C8": {"Vzz_1e21_V_per_m2": 1.99, "asymmetry": 0.31}, "C9": {"Vzz_1e21_V_per_m2": 2.76, "asymmetry": 0.18}, "C10": {"Vzz_1e21_V_per_m2": -2.8, "asymmetry": 0.33}, "C11": {"Vzz_1e21_V_per_m2": 1.7, "asymmetry": 0.39}, "H1": {"Vzz_1e21_V_per_m2": 2.86, "asymmetry": 0.09, "isotope": "2H", "quadrupole_coupling_size_MHz": 0.198, "highest_NQR_line_MHz": 0.153}, "H2": {"Vzz_1e21_V_per_m2": 2.9, "asymmetry": 0.05, "isotope": "2H", "quadrupole_coupling_size_MHz": 0.2, "highest_NQR_line_MHz": 0.153}, "H3": {"Vzz_1e21_V_per_m2": 2.9, "asymmetry": 0.07, "isotope": "2H", "quadrupole_coupling_size_MHz": 0.2, "highest_NQR_line_MHz": 0.154}, "H4": {"Vzz_1e21_V_per_m2": 2.9, "asymmetry": 0.07, "isotope": "2H", "quadrupole_coupling_size_MHz": 0.201, "highest_NQR_line_MHz": 0.154}, "H5": {"Vzz_1e21_V_per_m2": 2.91, "asymmetry": 0.08, "isotope": "2H", "quadrupole_coupling_size_MHz": 0.201, "highest_NQR_line_MHz": 0.155}, "H6": {"Vzz_1e21_V_per_m2": 2.89, "asymmetry": 0.07, "isotope": "2H", "quadrupole_coupling_size_MHz": 0.2, "highest_NQR_line_MHz": 0.154}, "H7": {"Vzz_1e21_V_per_m2": 2.9, "asymmetry": 0.06, "isotope": "2H", "quadrupole_coupling_size_MHz": 0.2, "highest_NQR_line_MHz": 0.153}, "H8": {"Vzz_1e21_V_per_m2": 2.41, "asymmetry": 0.22, "isotope": "2H", "quadrupole_coupling_size_MHz": 0.166, "highest_NQR_line_MHz": 0.134}, "N1": {"Vzz_1e21_V_per_m2": -8.45, "asymmetry": 0.17, "Vzz_axis": "at 58° to its shortest bond (to C)", "isotope": "14N", "quadrupole_coupling_size_MHz": 4.18, "highest_NQR_line_MHz": 3.31}, "N2": {"Vzz_1e21_V_per_m2": -6.55, "asymmetry": 0.49, "Vzz_axis": "at 88° to the line to its nearest atom, an H", "isotope": "14N", "quadrupole_coupling_size_MHz": 3.24, "highest_NQR_line_MHz": 2.82}}}, "ground_state": {"method": "r²SCAN+rVV10", "program": "dft", "energy_above_hull_meV_per_atom": 171, "magnetic_order": "none"}, "notes_on_the_results": {"notes": ["By Löwdin's projections, N1's p orbital along the axis of Vzz holds 1.57 electrons, and the two across it 1.17 each on average; N2's p orbital along the axis of Vzz holds 1.57 electrons, and the two across it 1.24 each on average. These counts move charge from anions to cations, so they compare only between sites with like neighbours, and to about 0.03 electron. In our tests such counts followed large changes of a gradient, but not always those of about 10%."]}, "run_times": {"this_property": ["r²SCAN+rVV10 single point with electric field gradients (42 atoms, 120 k-points): 31 s on 16 vCPUs (Intel Xeon).", "r²SCAN+rVV10 single point (42 atoms, 120 k-points): 42 s on 16 vCPUs (Intel Xeon).", "Together these used 19 vCPU-minutes."]}}